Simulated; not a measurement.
{"formula": "HfRhAu2", "space_group": "Pmmn", "property": "relaxed structure and formation energy", "method": {"name": "r²SCAN", "program": "our DFT code", "known_error": "On alloys and other crystals with few anions or none in our tests, it missed measured formation enthalpies by 0.05 eV per atom and volumes by 1.5% on average. Its competing phases and elements may have used any of our builds. Put on one zero, their energies agreed within 0.13 meV per atom in nine of ten, but about one magnetic run in fifty ended in another state."}, "notes": ["A learned potential took the relaxation's first steps, and DFT finished it. No distortion of lower symmetry was looked for, except any that an order of spins or orbitals brings, so the crystal may be unstable against one.", "The values with spin–orbit coupling rest on a further run, with no atom moved. All the others leave it out. In our tests on six compounds, our DFT code and VASP differed by 0.01 eV per atom on average in the coupling's effect on the formation energy.", "The hull is built from a list of measured and predicted phases of these elements, in the same method. Most of those were relaxed by a learned potential and then loosely by DFT, which in a few left the potential's cell as it was.", "In our tests the cohesive energies of 22 transition metals missed by 0.4 eV per atom on average, and a compound carries its elements' errors in proportion.", "The states at the Fermi level are averaged over about 0.1 eV.", "The formation energy is relative to hcp Hf, fcc Rh and fcc Au."], "structure": {"origin_choice": 2, "cell": {"a": 4.756, "b": 5.483, "c": 5.167}, "sites": [["Hf", "2a", 0.25, 0.25, 0.1356], ["Rh", "2b", 0.25, 0.75, 0.1496], ["Au", "4e", 0.25, 0.5016, 0.6525]], "relaxed_in": "r²SCAN", "before_relaxation": {"source": "a calculated one, made by putting other elements into a structure from the Materials Project or the Crystallography Open Database and relaxing it with the learned potential PET-OMat", "space_group": "Pmmn", "origin_choice": 2, "cell": {"a": 4.769, "b": 5.534, "c": 5.21}, "sites": [["Hf", "2a", 0.25, 0.25, 0.1381], ["Rh", "2b", 0.25, 0.75, 0.1458], ["Au", "4e", 0.25, 0.5013, 0.6548]]}}, "values": {"formation_energy_eV_per_atom": -0.624, "energy_above_hull_meV_per_atom": 10, "cohesive_energy_eV_per_atom": 5.29, "band_gap_eV": 0.0, "states_at_fermi_level_per_eV_per_atom": 0.46, "unenhanced_sommerfeld_coefficient_mJ_per_K2_per_mol_of_atoms": 1.09, "density_g_per_cm3": 16.64, "volume_Å3_per_atom": 16.85, "magnetic_order": "none", "formation_energy_with_spin_orbit_eV_per_atom": -0.65, "band_gap_with_spin_orbit_eV": 0.0, "states_at_fermi_level_with_spin_orbit_per_eV_per_atom": 0.49, "dimensions_of_bonding": 3, "is_polar": false, "nearest_neighbours_Å": {"Au–Au": 2.72, "Hf–Rh": 2.74}, "neighbours": {"Hf": "4 Rh (2 at 2.74 and 2 at 2.80 Å) and 8 Au (2 at 2.85, 4 at 2.95 and 2 at 3.01 Å) [anticuboctahedron]", "Rh": "4 Hf (2 at 2.74 and 2 at 2.80 Å) and 8 Au (2 at 2.91 and 6 at 2.93 Å) [anticuboctahedron]", "Au": "4 Au (1 at 2.72, 1 at 2.76 and 2 at 2.85 Å), 4 Hf (1 at 2.85, 2 at 2.95 and 1 at 3.01 Å) and 4 Rh (1 at 2.91 and 3 at 2.93 Å) [anticuboctahedron]"}, "shortest_distances_of_other_pairs_Å": {"Hf–Hf": 3.89, "Rh–Rh": 3.94}, "lowest_mixture_of_other_formulas": [{"formula": "HfRh2Au", "space_group": "P4/mmm", "share_of_atoms": 0.429, "formation_energy_eV_per_atom": -0.753, "structure_is_from": "Alexandria"}, {"formula": "HfAu4", "space_group": "Pnma", "share_of_atoms": 0.357, "formation_energy_eV_per_atom": -0.433, "structure_is_by_analogy": true}, {"formula": "Hf2RhAu3", "space_group": "P4mm", "share_of_atoms": 0.214, "formation_energy_eV_per_atom": -0.715, "structure_is_from": "OQMD"}], "energy_above_that_mixture_meV_per_atom": 7}, "notes_on_the_results": {"notes": ["The crystal lies 10 meV per atom above another structure of this formula, one from Alexandria in space group P4/nmm. That structure has a formation energy of −0.633 eV per atom and 17.0 Å³ per atom, and is listed with 8 atoms in its primitive cell. On its own mesh of k-points, that structure's gap is zero in r²SCAN.", "No lower state came from starting with parallel or opposed spins."]}, "run_times": {"relaxation_and_ground_state": ["The learned potential PET-MAD, first guess at the structure, which DFT may not use (8 atoms): 13 s on 4 vCPUs (AMD EPYC).", "Our DFT code, r²SCAN single point, 9 runs (8 atoms): from 9 s (240 k-points, light settings) to 41 s (240 k-points, spin-polarised, light settings) on 4 vCPUs, summing to 2.9 min.", "Our DFT code, r²SCAN single point, 4 runs (16 atoms, spin-polarised, light settings): from 14 s (120 k-points) to 18 s (128 k-points) on 16 vCPUs (AMD EPYC), summing to 63 s.", "Our DFT code, r²SCAN relaxation (8 atoms, 300 k-points, 6 steps): 13 s on 16 vCPUs (AMD EPYC).", "Our DFT code, r²SCAN single point with band energies (8 atoms, 336 k-points, bands at 294 k-points): 10 s on 16 vCPUs (AMD EPYC).", "Our DFT code, r²SCAN single point with density of states (8 atoms, 128 k-points, 1,024-point k-mesh for the density of states): 26 s on 4 vCPUs (AMD EPYC).", "Our DFT code, r²SCAN+SOC single point with density of states (8 atoms, 128 k-points, 1,024-point k-mesh for the density of states): 38 s on 16 vCPUs (AMD EPYC).", "Together these used 47 vCPU-minutes."]}}